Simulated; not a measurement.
{"formula": "YMg2Sn2", "space_group": "Cmcm", "property": "Mössbauer parameters", "of": {"nucleus": "119Sn"}, "method": {"name": "r²SCAN", "program": "dft", "known_error": "In our tests its isomer shifts missed 27 measured ones by 0.12 mm/s on average, and its splittings were typically a quarter off, and too large for tin(II)."}, "notes": ["The parameters are for atoms at rest. Velocities are for the γ ray of 23.87 keV. The splitting has the sign of eQVzz, for the excited level's tabulated quadrupole moment Q of −132 mb (Stone, IAEA, INDC(NDS)-0833, 2021). A site's number counts its element's sites in the structure's order.", "The isomer shift is against CaSnO₃ or SnO₂, from the density at the nucleus by a straight line that is fitted to the measured shifts of 27 sites. How well it ranks similar crystals hasn't been tested.", "Spin–orbit coupling is left out, which can move the gradients at and beside Sn. In our tests it moved some heavy elements' by next to nothing, and Bi's in Bi₂Se₃ by over half."], "values": {"sites": {"Sn1": {"isomer_shift_mm_per_s": 2.1, "quadrupole_splitting_mm_per_s": -2.08, "Vzz_1e21_V_per_m2": 25.1, "asymmetry": 0.01, "Vzz_axis": "along b"}, "Sn2": {"isomer_shift_mm_per_s": 2.21, "quadrupole_splitting_mm_per_s": 1.27, "Vzz_1e21_V_per_m2": -15.3, "asymmetry": 0.05, "Vzz_axis": "along b"}}, "mean_isomer_shift_mm_per_s": 2.15}, "structure": {"cell": {"a": 4.425, "b": 24.997, "c": 4.422}, "sites": [["Y", "4c", 0, 0.1526, 0.25], ["Mg", "4c", 0, 0.5459, 0.25], ["Mg", "4c", 0, 0.9549, 0.25], ["Sn", "4c", 0, 0.3746, 0.25], ["Sn", "4c", 0, 0.7495, 0.25]], "relaxed_in": "r²SCAN", "starting_structure": "a calculated one from the Alexandria database"}, "ground_state": {"method": "r²SCAN", "program": "dft", "energy_above_hull_meV_per_atom": 81, "magnetic_order": "none"}, "notes_on_the_results": {"notes": ["By Löwdin's projections, Sn1's valence shell holds 1.55 s and 3.48 p electrons, of which the p orbital along the axis of Vzz holds 1.01 electrons, and the two across it 1.23 each on average; Sn2's valence shell holds 1.47 s and 2.67 p electrons, of which the p orbital along the axis of Vzz holds 1.05 electrons, and the two across it 0.81 each on average. These counts move charge from anions to cations, so they compare only between sites with like neighbours, and to about 0.03 electron. In our tests such counts followed large changes of a gradient, but not always those of about 10%. In a few test crystals an s electron was worth about +3.6 mm/s of shift, and a p electron −0.4."]}, "run_times": {"this_property": ["r²SCAN single point with electric field gradients, 2 runs (10 atoms): 8 s (800 k-points) and 13 s (1,600 k-points) on 16 vCPUs (AMD EPYC).", "r²SCAN single point (10 atoms, 384 k-points): 67 s on 4 vCPUs (Intel Xeon).", "Together these used 10 vCPU-minutes."]}}